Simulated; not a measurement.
{"formula": "NaScCrCl6", "space_group": "C2/c", "property": "orbital make-up of the electronic states", "method": {"name": "r²SCAN+U+rVV10 (U = 1 eV on Cr), with Löwdin's projections of the states", "program": "our DFT code", "known_error": "In our tests on eleven compounds of Cr to Ni, VASP's U, which acts on other orbitals than our DFT code's, gave the d states 1 to 9 points more of the valence edge, in one made the lowest empty state another band's, and moved the d states' centre up by up to 0.4 eV and the anion's p down by up to 0.6 in the five where those were compared, while another choice of orbitals often changes a share by 10 to 60% of itself."}, "notes": ["Our DFT code projects the states on free atoms' orbitals, made orthogonal by Löwdin's method, and our own script averages over energy, so counts and shares are approximate.", "A shell's centre is the mean energy of the middle 80% of its filled states, over all its element's atoms, and its marks are the means around their 10% and 90% points. Its count includes its share of the bonds, so a formally empty shell has one too.", "Energies are from the valence-band top, and states are counted down to −17 eV. A shell may have gaps between its marks, so its centre is a mean and needn't be a level. Weight in a distant band can pull a mark far out, and the centre too.", "The U lowers the filled states of the shell that it acts on and raises the empty ones, so these figures depend on its size.", "The shares of the highest filled and the lowest empty state are means over any states that are degenerate with them. Those within 0.3 eV can differ, since a flatter band nearby can outweigh that state.", "The rest of the states lies in shells that aren't named, such as most elements' outer s, or in no orbital, as between the atoms. Most metals' empty p shells aren't projected on, so their neighbours' counts and shares take in part of that weight.", "The d shell of Sc is wide enough to take in part of the neighbours' states, so its weight in the filled states can be too high.", "The remaining notes are on the crystal's structure and ground state.", "In our tests on five chlorides and bromides, the gap in r²SCAN with a U was up to 1.5 eV too narrow.", "r²SCAN+U+rVV10 can choose the wrong magnetic order, or give one to a crystal that really has none.", "With a U, an order of the d orbitals can distort a crystal far more than it really does."], "caution": "The crystal's structure or ground state is in some doubt; see the notes after the results.", "values": {"filled_shells": {"Sc 3d": {"electrons_per_atom": 1.5, "centre_eV": null, "lower_mark_eV": null, "upper_mark_eV": -3.2}, "Cr 3d": {"electrons_per_atom": 4.6, "centre_eV": -2.05, "lower_mark_eV": -4.8, "upper_mark_eV": -0.2}, "Cl 3p": {"electrons_per_atom": 5.5, "centre_eV": -3.87, "lower_mark_eV": -5.2, "upper_mark_eV": -2.7}}, "shares_within_0.3_eV_of_the_valence_band_top_percent": {"Cr 3d": 68, "Cl 3p": 26, "Sc 3d": 1, "the rest": 4}, "shares_within_0.3_eV_of_the_conduction_band_bottom_percent": {"Cr 3d": 64, "Cl 3p": 19, "Sc 3d": 11, "the rest": 5}, "shares_of_the_highest_filled_state_percent": {"Cr 3d": 67, "Cl 3p": 28, "Sc 3d": 1, "the rest": 4}, "shares_of_the_lowest_empty_state_percent": {"Cr 3d": 64, "Cl 3p": 18, "Sc 3d": 12, "the rest": 6}, "other_spins_edge_below_the_valence_band_top_eV": 2.29, "other_spins_edge_above_the_conduction_band_bottom_eV": 0.46, "top_and_bottom_have_opposite_spins": false}, "structure": {"cell": {"a": 6.563, "b": 10.814, "c": 12.074, "beta": 92.14}, "sites": [["Na", "4a", 0, 0, 0], ["Sc", "4e", 0, 0.3294, 0.25], ["Cr", "4e", 0, 0.6683, 0.25], ["Cl", "8f", 0.1371, 0.4944, 0.8677], ["Cl", "8f", 0.1641, 0.1805, 0.3743], ["Cl", "8f", 0.1794, 0.1754, 0.8601]], "relaxed_in": "r²SCAN+U+rVV10 (U = 1 eV on Cr)", "starting_structure": "a calculated one from the Alexandria database"}, "ground_state": {"method": "r²SCAN+U+rVV10", "program": "our DFT code", "energy_above_hull_meV_per_atom": 4, "magnetic_order": "ferromagnetic", "kind_of_order_is_decided_in_this_method": false}, "notes_on_the_results": {"notes": ["Part of Sc 3d lies far down, among the s bands, which pull its lower mark down to −13.0 eV, and can pull its centre too, which comes out at −4.87 eV, so neither is given as a value.", "The remaining notes are on the crystal's structure and ground state.", "The crystal's relaxation began in space group P-31c with 18 atoms in the primitive cell, and didn't keep that symmetry.", "The magnetic order is undecided, since the lowest states are too close to rank with confidence.", "The electrons with a U may settle in several states, and this is the lowest that a search found in this cell."]}, "run_times": {"this_property": ["Our DFT code, r²SCAN+U+rVV10 single point with density of states (18 atoms, 75 k-points, 500-point k-mesh for the density of states, spin-polarised): 2.7 min on 16 vCPUs (Intel Xeon)."]}}